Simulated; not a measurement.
{"formula": "C10H8Cl3N3OS", "space_group": "P-1", "property": "orbital make-up of the electronic states", "method": {"name": "r²SCAN+rVV10, with Löwdin's projections of the states", "program": "our DFT code", "known_error": "In our tests on 61 crystals, our DFT code and VASP agreed within 0.05 eV on a centre and 1 point on a share nine times in ten, but another choice of orbitals often changes a share by 10 to 60% of itself, and typically moves a centre by 0.1 eV, or by 0.3 for an early metal's d and 0.7 for a metal's p."}, "notes": ["Our DFT code projects the states on free atoms' orbitals, made orthogonal by Löwdin's method, and our own script averages over energy, so counts and shares are approximate.", "A shell's centre is the mean energy of the middle 80% of its filled states, over all its element's atoms, and its marks are the means around their 10% and 90% points. Its count includes its share of the bonds, so a formally empty shell has one too.", "What a shell has below the lowest energy that is counted, as in the 2s bands of N, O and F, is left out, so its count can be short.", "Energies are from the valence-band top, and states are counted down to −12 eV. A shell may have gaps between its marks, so its centre is a mean and needn't be a level. Weight in a distant band can pull a mark far out, and the centre too.", "The shares of the highest filled and the lowest empty state are means over any states that are degenerate with them. Those within 0.3 eV can differ, since a flatter band nearby can outweigh that state.", "The rest of the states lies in shells that aren't named, such as most elements' outer s, or in no orbital, as between the atoms."], "caution": "The crystal's structure or ground state is in some doubt; see the notes after the results.", "structure": {"cell": {"a": 7.221, "b": 8.501, "c": 9.905, "alpha": 97.64, "beta": 93.18, "gamma": 99.38}, "sites": [["C", "2i", 0.0015, 0.3352, 0.1712], ["C", "2i", 0.0641, 0.7404, 0.9746], ["C", "2i", 0.245, 0.2768, 0.9633], ["C", "2i", 0.2503, 0.3099, 0.3391], ["C", "2i", 0.3203, 0.3545, 0.1066], ["C", "2i", 0.3308, 0.8754, 0.5898], ["C", "2i", 0.345, 0.7861, 0.4645], ["C", "2i", 0.4107, 0.2451, 0.3801], ["C", "2i", 0.48, 0.8572, 0.6843], ["C", "2i", 0.4927, 0.2867, 0.5229], ["H", "2i", 0.0066, 0.4657, 0.1812], ["H", "2i", 0.0828, 0.8726, 0.9837], ["H", "2i", 0.0958, 0.7137, 0.7586], ["H", "2i", 0.1986, 0.7067, 1.0043], ["H", "2i", 0.2355, 0.1457, 0.9542], ["H", "2i", 0.3367, 0.3215, 0.8877], ["H", "2i", 0.332, 0.4861, 0.1146], ["H", "2i", 0.4593, 0.3279, 0.1318], ["O", "2i", 0.0644, 0.3147, 0.9312], ["N", "2i", 0.152, 0.3822, 0.4314], ["N", "2i", 0.188, 0.2977, 0.2044], ["N", "2i", 0.4188, 0.368, 0.6227], ["S", "2i", 0.2201, 0.4201, 0.591], ["Cl", "2i", 0.166, 0.992, 0.628], ["Cl", "2i", 0.2004, 0.7704, 0.3206], ["Cl", "2i", 0.4883, 0.0379, 0.1547]], "relaxed_in": "r²SCAN+rVV10", "starting_structure": "a measured one from the Crystallography Open Database"}, "values": {"filled_shells": {"C 2p": {"electrons_per_atom": 2.6, "centre_eV": -5.84, "lower_mark_eV": -9.5, "upper_mark_eV": -1.7}, "H 1s": {"electrons_per_atom": 0.7, "centre_eV": -5.61, "lower_mark_eV": -9.7, "upper_mark_eV": -2.4}, "O 2p": {"electrons_per_atom": 4.3, "centre_eV": -3.98, "lower_mark_eV": -7.6, "upper_mark_eV": -1.2}, "N 2p": {"electrons_per_atom": 3.4, "centre_eV": -4.55, "lower_mark_eV": -9.4, "upper_mark_eV": -1.2}, "S 3p": {"electrons_per_atom": 3.1, "centre_eV": -4.84, "lower_mark_eV": -9.2, "upper_mark_eV": -0.9}, "Cl 3p": {"electrons_per_atom": 5.0, "centre_eV": -4.05, "lower_mark_eV": -7.4, "upper_mark_eV": -2.2}}, "shares_within_0.3_eV_of_the_valence_band_top_percent": {"C 2p": 46, "N 2p": 20, "Cl 3p": 16, "S 3p": 14, "H 1s": 1, "O 2p": 1, "the rest": 2}, "shares_within_0.3_eV_of_the_conduction_band_bottom_percent": {"C 2p": 37, "N 2p": 33, "S 3p": 22, "Cl 3p": 5, "the rest": 4}, "shares_of_the_highest_filled_state_percent": {"C 2p": 50, "Cl 3p": 18, "N 2p": 18, "S 3p": 12, "H 1s": 1, "the rest": 2}, "shares_of_the_lowest_empty_state_percent": {"C 2p": 39, "N 2p": 32, "S 3p": 20, "Cl 3p": 4, "the rest": 4}}, "ground_state": {"method": "r²SCAN+rVV10", "program": "our DFT code", "energy_above_hull_meV_per_atom": 373, "magnetic_order": "none"}, "notes_on_the_results": {"notes": ["The remaining notes are on the crystal's structure and ground state.", "Its volume ends 6% smaller than in the measured structure from which it began. The calculation leaves out thermal and zero-point expansion.", "In our tests on crystals of molecules, so narrow a gap in r²SCAN+rVV10 was typically 25 to 40% narrower than HSE06's, which may itself be too narrow."]}, "run_times": {"this_property": ["Our DFT code, r²SCAN+rVV10 single point with density of states (52 atoms, 36 k-points, 336-point k-mesh for the density of states): 94 s on 16 vCPUs (AMD EPYC)."]}}